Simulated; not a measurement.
{"formula": "Rb2CrI4", "space_group": "I4/mmm", "property": "magnetic ordering temperature, exchange couplings and magnons", "method": {"name": "r²SCAN linear response, with a classical Monte Carlo", "program": "The DFT code and UppASD 6.0.2"}, "notes": ["These values belong to the calculated collinear order, which may well not be the real one, and another order would have others.", "The spins are turned slightly, with all the electrons free to relax, and the energy is mapped on E = −Σ J e·e over pairs of unit vectors, so a positive J favours parallel spins.", "The response leaves out the U with which the crystal was relaxed.", "The Curie–Weiss temperature is much rougher than an ordering temperature, and can have the wrong sign where couplings compete.", "A coupling's neighbours are the number of such pairs that an atom of its first site has, on average.", "The values leave out spin–orbit coupling.", "The remaining notes are on the crystal's structure and ground state.", "r²SCAN+U+rVV10 can choose the wrong magnetic order, or give one to a crystal that really has none."], "caution": "Some of these results are doubtful; see the notes after them.", "structure": {"cell": {"a": 5.714, "c": 17.737}, "sites": [["Rb", "4e", 0, 0, 0.3628], ["Cr", "2a", 0, 0, 0], ["I", "4c", 0, 0.5, 0], ["I", "4e", 0, 0, 0.1594]], "relaxed_in": "r²SCAN+U+rVV10 (U = 1 eV on Cr)", "starting_structure": "a calculated one from the Alexandria database"}, "values": {"curie_temperature_K": 332, "mean_field_temperature_K": 660, "curie_weiss_temperature_K": 660, "model_keeps_the_order": true, "magnon_bandwidth_meV": 164, "spin_wave_stiffness_meV_Å2": 204, "exchange_stiffness_pJ_per_m": 1.1, "mean_spins_with_what_they_induce_μB": {"Cr": 4.0}, "chief_couplings": [{"pair": "Cr–Cr", "distance_Å": 5.71, "neighbours": 4, "J_meV": 41.0}, {"pair": "Cr–Cr", "distance_Å": 8.08, "neighbours": 4, "J_meV": 0.8}, {"pair": "Cr–Cr", "distance_Å": 9.75, "neighbours": 8, "J_meV": 0.09}, {"pair": "Cr–Cr", "distance_Å": 11.43, "neighbours": 4, "J_meV": 0.6}]}, "ground_state": {"method": "r²SCAN+U+rVV10", "program": "dft", "energy_above_hull_meV_per_atom": 26, "magnetic_order": "ferromagnetic", "kind_of_order_is_decided_in_this_method": false}, "notes_on_the_results": {"notes": ["An oxide or a halide without a gap is often a false metal, whose couplings can be far from the real crystal's.", "In this calculation it is a metal.", "All of one atom's couplings add up to: Cr +171 meV. The model fades them out between 12 and 24 Å, and each sum is of the faded ones, though the chief couplings are given whole.", "In the model this order is stable against every small turn, so no spiral, canting or other order lies lower.", "In one direction its order has next to no stiffness, since its layers or chains are hardly coupled or since couplings cancel, and a lone layer or chain of such spins never quite orders. So the Monte Carlo's figure is only an estimate: the temperature at which the order spreads across the finite sample that was simulated, or across one of its layers. Whether and where the real crystal orders would depend on its anisotropy and on quantum fluctuations, which are left out.", "The magnons are from linear spin-wave theory without anisotropy. Their stiffness is the geometric mean of three principal values that run from 16 to 730 meV Å². The higher magnons would be broadened by the electrons' spin flips.", "The response is on a k-mesh of 432 points, with a smearing of 0.1 eV.", "A metal's distant couplings converge slowly. In our test on 142 metals of up to 16 atoms, by the force theorem, a k-mesh 1.5 times as fine, with the couplings faded out by 36 Å, changed the mean-field temperature by a median 1%. It changed those stiffnesses and magnon speeds that we would give as values by a median 3%, and one in ten by over 14%, and it reversed the order's stability against small turns in 9 of the metals.", "The remaining notes are on the crystal's structure and ground state.", "The magnetic order is undecided, since the lowest states are too close to rank with confidence.", "The Cr ions lie on a symmetry axis and, by a rough count from the net moment, may have their d level partly filled, and no run started from a Jahn–Teller distortion that alternates from ion to ion. So r²SCAN+U+rVV10 could have missed a gap that needs such a distortion, or an order of the orbitals or charges.", "The crystal comes out as a metal with its U, which suits insulators: a U favours moments, and an order of charges or orbitals that would open a gap can be missed."]}, "run_times": {"this_property": ["r²SCAN single point (7 atoms, 75 k-points, spin-polarised, light settings): 10 s on 4 vCPUs (AMD EPYC).", "r²SCAN single point with exchange couplings (7 atoms, 432 k-points, spin-polarised): 6.6 min on 4 vCPUs (Intel Xeon).", "UppASD, classical Heisenberg Monte Carlo temperature scan with the model's ground state and spin waves (1 spin and 105 couplings per cell, supercells of some thousands of spins): 2.2 min on 2 vCPUs (AMD EPYC).", "Together these used 32 vCPU-minutes."]}}